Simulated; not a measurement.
{"material": "amorphous Nb₂O₅ on GaAs", "family": "amorphous insulators on silicon, germanium and other cubic channels", "design": {"channel": "GaAs", "host": "Nb", "guest": null, "share": 0.3, "nitrogen": 0}, "what": "one periodic stack of amorphous Nb₂O₅ and GaAs(001), with two interfaces", "formula": "Ga48Nb36As40O102", "method": "A stack is periodic, with two abrupt interfaces on GaAs(001), and has no native oxide, interlayer, hydrogen or fixed charge. Both of the channel's faces end in Ga. The insulator has just enough extra anions to take the electrons of the faces' cut bonds. The insulator was melted and quenched between the faces by the learned potential PET-MAD, with every mass set to 25 u, under restraints that keep the channel whole, its back bonds free of anions, the anions apart and the film unpolarised. Then r²SCAN relaxed it for up to about eight steps at one k-point, with the channel's inner planes held, and lined up the two sides by the potentials at their atoms. The insulator's edges are medians over 6 cells of the glass alone, which PET-MAD quenched and r²SCAN relaxed. They are from PBE0 with 1/ε∞ of exact exchange, in one snapshot of PET-MAD's zero-point and 300 K vibrations. The channel's edges are HSE06's at r²SCAN's lattice, with the valence edge raised as spin–orbit coupling raises r²SCAN's. The code is our DFT code, but for the channel's lattice and spin–orbit shift and the glass's ε∞, which are VASP's.", "check_against_measurements": {"summary": "This method failed its check, against internal photoemission from one group on 12 channels and photoemission from seven groups on silicon. Between channels, a change in the insulator's conduction edge over the channel's valence edge was 0.68 eV off (root mean square), where 0.5 was allowed and predicting no change gives 0.70. A change of insulator was 0.69 eV off for electrons, against 0.64, and 0.87 for holes, against 0.92. Without silica, both were about twice as far off as predicting no change. Against internal photoemission, the conduction edges of insulators other than silica lay 0.5 eV too low on silicon, on average, and 0.5 eV too high on germanium. Barriers for holes were 0.7 eV too high on average, and Al₂O₃'s and HfO₂'s on silicon 0.9 to 2.3 eV too high. Nine of the alloy channels weren't compared, SiGe among them. The channel's gap, which the barrier for electrons subtracts, is unchecked, as are the density, the permittivity and the bonds.", "properties": {}}, "caveats": ["The potential feels no long-range field, and it sets where the ions near the interface end up, and so the interface's dipole. Melting eight pairs again in r²SCAN moved their mean barriers by up to 0.7 eV, and the standard errors leave that out.", "A stack has a gap if r²SCAN gives it over 0.3 eV at its one k-point. The others are averaged in, and the mean is unsound if they are the majority.", "By our own rule, a cell is partly crystallised if its cations' strongest Bragg peak is over half a perfect crystal's. Glassy ones have 0.15 to 0.4 of it, and some lie between.", "The hybrid's gaps of these glasses can miss those of real films by about 2 eV either way. Silica's is 9.9 eV against a measured 8.9 (Afanas'ev and Stesmans, 2000)."], "this_stack": {"electron_barrier_ev": 0.645, "hole_barrier_ev": 3.392, "r2scan_gap_at_one_k_point_ev": 1.336}, "mean_of_all_stacks": {"electron_barrier_ev": 0.616, "hole_barrier_ev": 3.42, "percent_with_a_gap": 90.0}, "partly_crystallised": false, "strongest_bragg_peak_of_the_cations": 0.354, "mean_atom_of_the_channel_faces": {"bonds_to_insulator_anions": 2.062, "bonds_to_insulator_cations": 0.062, "bonds_along_the_face": 0.0, "share_with_under_four_bonds": 0.0}, "largest_force_left_ev_angstrom": 0.135, "quench_ps": 13.8, "structure_from_learned_potential": {"lattice_angstrom": [[11.336, 0.0, 0.0], [0.0, 11.336, 0.0], [0.0, 0.0, 40.154]], "sites_fractional": [["Ga", 0.0454, 0.0586, 0.3563], ["Ga", 0.2622, 0.2553, 0.3521], ["Ga", 0.0156, 0.5402, 0.3534], ["Ga", 0.2315, 0.7259, 0.3502], ["Ga", 0.5298, 0.0089, 0.3517], ["Ga", 0.739, 0.215, 0.352], ["Ga", 0.4625, 0.4715, 0.3509], ["Ga", 0.7417, 0.766, 0.3494], ["As", 0.1235, 0.3829, 0.3199], ["As", 0.3847, 0.1235, 0.3188], ["As", 0.126, 0.886, 0.3219], ["As", 0.3682, 0.6163, 0.3142], ["As", 0.6262, 0.3708, 0.3201], ["As", 0.8847, 0.1227, 0.3168], ["As", 0.6233, 0.879, 0.3118], ["As", 0.8739, 0.6382, 0.3173], ["Ga", 0.003, 0.2563, 0.2831], ["Ga", 0.2529, 0.9995, 0.284], ["Ga", 0.003, 0.7608, 0.2835], ["Ga", 0.2431, 0.4944, 0.2809], ["Ga", 0.504, 0.2509, 0.2826], ["Ga", 0.7566, 0.0035, 0.2807], ["Ga", 0.4962, 0.7456, 0.281], ["Ga", 0.7504, 0.5013, 0.2836], ["As", 0.125, 0.125, 0.247], ["As", 0.375, 0.375, 0.247], ["As", 0.125, 0.625, 0.247], ["As", 0.375, 0.875, 0.247], ["As", 0.625, 0.125, 0.247], ["As", 0.875, 0.375, 0.247], ["As", 0.625, 0.625, 0.247], ["As", 0.875, 0.875, 0.247], ["Ga", 0.0, 0.0, 0.2117], ["Ga", 0.25, 0.25, 0.2117], ["Ga", 0.0, 0.5, 0.2117], ["Ga", 0.25, 0.75, 0.2117], ["Ga", 0.5, 0.0, 0.2117], ["Ga", 0.75, 0.25, 0.2117], ["Ga", 0.5, 0.5, 0.2117], ["Ga", 0.75, 0.75, 0.2117], ["As", 0.125, 0.375, 0.1765], ["As", 0.375, 0.125, 0.1765], ["As", 0.125, 0.875, 0.1765], ["As", 0.375, 0.625, 0.1765], ["As", 0.625, 0.375, 0.1765], ["As", 0.875, 0.125, 0.1765], ["As", 0.625, 0.875, 0.1765], ["As", 0.875, 0.625, 0.1765], ["Ga", 0.0, 0.25, 0.1412], ["Ga", 0.25, 0.0, 0.1412], ["Ga", 0.0, 0.75, 0.1412], ["Ga", 0.25, 0.5, 0.1412], ["Ga", 0.5, 0.25, 0.1412], ["Ga", 0.75, 0.0, 0.1412], ["Ga", 0.5, 0.75, 0.1412], ["Ga", 0.75, 0.5, 0.1412], ["As", 0.125, 0.125, 0.1059], ["As", 0.375, 0.375, 0.1059], ["As", 0.125, 0.625, 0.1059], ["As", 0.375, 0.875, 0.1059], ["As", 0.625, 0.125, 0.1059], ["As", 0.875, 0.375, 0.1059], ["As", 0.625, 0.625, 0.1059], ["As", 0.875, 0.875, 0.1059], ["Ga", 0.9974, 0.0016, 0.0704], ["Ga", 0.2513, 0.2484, 0.0711], ["Ga", 0.9978, 0.5062, 0.0707], ["Ga", 0.2498, 0.7484, 0.0686], ["Ga", 0.4993, 0.0027, 0.0708], ["Ga", 0.7442, 0.2545, 0.0691], ["Ga", 0.4954, 0.5035, 0.0697], ["Ga", 0.7474, 0.7544, 0.0714], ["As", 0.1295, 0.3814, 0.0386], ["As", 0.3793, 0.1284, 0.0352], ["As", 0.1157, 0.8746, 0.0338], ["As", 0.3721, 0.6218, 0.0321], ["As", 0.6179, 0.3821, 0.0332], ["As", 0.872, 0.1272, 0.0349], ["As", 0.6255, 0.8804, 0.0359], ["As", 0.873, 0.6366, 0.0357], ["Ga", 0.9901, 0.2756, 0.0062], ["Ga", 0.2311, 0.021, 0.0045], ["Ga", 0.9636, 0.7792, 0.9975], ["Ga", 0.2601, 0.4712, 0.9973], ["Ga", 0.4714, 0.2786, 0.9981], ["Ga", 0.7622, 0.9879, 0.9999], ["Ga", 0.5211, 0.7374, 0.0019], ["Ga", 0.7439, 0.5189, 0.0013], ["O", 0.5083, 0.4748, 0.8632], ["O", 0.6442, 0.6757, 0.4945], ["Nb", 0.6843, 0.6593, 0.9325], ["O", 0.1771, 0.0634, 0.5112], ["O", 0.6303, 0.27, 0.8252], ["Nb", 0.6805, 0.8131, 0.7256], ["O", 0.8309, 0.2662, 0.388], ["O", 0.1542, 0.4962, 0.9621], ["O", 0.9624, 0.0643, 0.3964], ["O", 0.4293, 0.1557, 0.4993], ["Nb", 0.7069, 0.5974, 0.5385], ["Nb", 0.6221, 0.1404, 0.9283], ["Nb", 0.4985, 0.1549, 0.5449], ["O", 0.7764, 0.6982, 0.7255], ["O", 0.1458, 0.1468, 0.987], ["Nb", 0.4554, 0.9608, 0.867], ["O", 0.7635, 0.0605, 0.8972], ["O", 0.4425, 0.6575, 0.6265], ["O", 0.8661, 0.8881, 0.9773], ["Nb", 0.5494, 0.1493, 0.4682], ["O", 0.834, 0.2806, 0.5751], ["Nb", 0.8602, 0.3709, 0.9459], ["O", 0.9997, 0.273, 0.9588], ["Nb", 0.4461, 0.5564, 0.5888], ["Nb", 0.6001, 0.8082, 0.4738], ["Nb", 0.7227, 0.1404, 0.8463], ["O", 0.7834, 0.616, 0.892], ["O", 0.5285, 0.4254, 0.5997], ["O", 0.4816, 0.7491, 0.4443], ["O", 0.3009, 0.5025, 0.5702], ["O", 0.4597, 0.1966, 0.4294], ["O", 0.1016, 0.574, 0.8926], ["O", 0.3988, 0.9035, 0.6456], ["Nb", 0.1921, 0.6757, 0.8644], ["O", 0.1282, 0.6315, 0.3708], ["O", 0.764, 0.0923, 0.4365], ["O", 0.8407, 0.0021, 0.8402], ["O", 0.3694, 0.2443, 0.5611], ["Nb", 0.0672, 0.1642, 0.5075], ["O", 0.7694, 0.9453, 0.7423], ["O", 0.0931, 0.0504, 0.8529], ["O", 0.5148, 0.0409, 0.9069], ["O", 0.5698, 0.9937, 0.4539], ["Nb", 0.9997, 0.921, 0.8447], ["O", 0.618, 0.2335, 0.8849], ["O", 0.9303, 0.4806, 0.841], ["O", 0.7869, 0.8854, 0.3798], ["O", 0.7482, 0.0142, 0.5613], ["Nb", 0.2344, 0.3447, 0.5628], ["O", 0.7637, 0.5113, 0.9525], ["O", 0.1297, 0.2929, 0.843], ["O", 0.8269, 0.5366, 0.512], ["O", 0.3288, 0.0406, 0.8511], ["O", 0.6263, 0.3048, 0.4598], ["Nb", 0.7388, 0.4111, 0.487], ["Nb", 0.1247, 0.6328, 0.9387], ["O", 0.7545, 0.261, 0.9363], ["Nb", 0.1031, 0.1416, 0.9412], ["O", 0.8784, 0.3367, 0.4436], ["Nb", 0.9035, 0.1701, 0.4267], ["O", 0.7421, 0.5207, 0.5795], ["O", 0.4581, 0.6237, 0.7996], ["O", 0.9385, 0.8903, 0.8904], ["Nb", 0.6424, 0.8949, 0.5597], ["O", 0.2135, 0.5647, 0.8271], ["O", 0.7156, 0.0377, 0.9576], ["O", 0.4138, 0.4348, 0.451], ["O", 0.9137, 0.7433, 0.8398], ["O", 0.3936, 0.8565, 0.8985], ["O", 0.6256, 0.4487, 0.5182], ["O", 0.4548, 0.5515, 0.3928], ["O", 0.1583, 0.3083, 0.5976], ["O", 0.2529, 0.7004, 0.9651], ["O", 0.9869, 0.035, 0.9381], ["O", 0.3828, 0.3459, 0.3748], ["O", 0.6015, 0.852, 0.6043], ["O", 0.3984, 0.376, 0.8172], ["O", 0.1326, 0.3087, 0.5257], ["O", 0.594, 0.0392, 0.8461], ["Nb", 0.4853, 0.7134, 0.3978], ["O", 0.6055, 0.8164, 0.6818], ["O", 0.5319, 0.205, 0.9608], ["Nb", 0.3791, 0.534, 0.8304], ["O", 0.1948, 0.7627, 0.9096], ["O", 0.8227, 0.2834, 0.5064], ["O", 0.8986, 0.5079, 0.3852], ["O", 0.8707, 0.242, 0.8557], ["O", 0.7235, 0.8367, 0.4429], ["O", 0.643, 0.1429, 0.5126], ["O", 0.2331, 0.1028, 0.9128], ["Nb", 0.5057, 0.3183, 0.8532], ["O", 0.3521, 0.6473, 0.8681], ["Nb", 0.7931, 0.4259, 0.4106], ["O", 0.6903, 0.6299, 0.8221], ["Nb", 0.6911, 0.9592, 0.4101], ["O", 0.7431, 0.5138, 0.448], ["O", 0.6287, 0.6929, 0.3754], ["O", 0.1358, 0.8132, 0.8435], ["O", 0.8704, 0.3917, 0.995], ["O", 0.6455, 0.6558, 0.9822], ["O", 0.3652, 0.3734, 0.9795], ["Nb", 0.5118, 0.8062, 0.642], ["O", 0.1581, 0.1577, 0.3713], ["O", 0.4942, 0.8335, 0.8347], ["O", 0.6229, 0.2284, 0.57], ["O", 0.7284, 0.348, 0.6374], ["O", 0.2503, 0.9572, 0.9617], ["O", 0.9381, 0.1047, 0.5331], ["O", 0.9756, 0.9337, 0.7957], ["Nb", 0.9882, 0.3434, 0.8651], ["Nb", 0.7898, 0.1759, 0.5426], ["Nb", 0.4813, 0.3601, 0.4194], ["Nb", 0.6986, 0.3661, 0.5964], ["O", 0.5438, 0.9106, 0.391], ["O", 0.7369, 0.7592, 0.5515], ["O", 0.6489, 0.0982, 0.3732], ["O", 0.9929, 0.699, 0.9576], ["O", 0.0831, 0.2426, 0.8996], ["O", 0.5777, 0.8866, 0.5151], ["O", 0.5474, 0.6381, 0.9164], ["O", 0.7114, 0.8557, 0.8028], ["O", 0.9349, 0.4161, 0.9065], ["O", 0.3596, 0.2532, 0.8716], ["Nb", 0.8157, 0.9743, 0.789], ["O", 0.3549, 0.7767, 0.3776], ["O", 0.4956, 0.0104, 0.5627], ["O", 0.5625, 0.777, 0.7582], ["O", 0.0169, 0.1562, 0.4615], ["O", 0.6331, 0.4014, 0.3965], ["O", 0.7276, 0.8209, 0.9237], ["O", 0.7611, 0.1251, 0.7965], ["Nb", 0.3237, 0.8306, 0.9417], ["Nb", 0.8385, 0.9458, 0.9239], ["Nb", 0.83, 0.6143, 0.8485], ["O", 0.5312, 0.6301, 0.557], ["Nb", 0.2134, 0.1705, 0.8693], ["Nb", 0.5823, 0.7457, 0.8048], ["O", 0.4607, 0.8195, 0.9662]]}, "structure_after_r2scan": {"lattice_angstrom": [[11.336, 0.0, 0.0], [0.0, 11.336, 0.0], [0.0, 0.0, 40.154]], "sites_fractional": [["Ga", 0.0458, 0.0563, 0.3562], ["Ga", 0.2593, 0.2529, 0.3515], ["Ga", 0.019, 0.5374, 0.3533], ["Ga", 0.2313, 0.7256, 0.3509], ["Ga", 0.53, 0.004, 0.3519], ["Ga", 0.7373, 0.2129, 0.3538], ["Ga", 0.4543, 0.4742, 0.3488], ["Ga", 0.7429, 0.7607, 0.3491], ["As", 0.1234, 0.3813, 0.3197], ["As", 0.3849, 0.121, 0.3194], ["As", 0.1264, 0.8851, 0.3223], ["As", 0.3647, 0.6196, 0.3132], ["As", 0.6244, 0.3703, 0.3221], ["As", 0.8843, 0.1242, 0.3177], ["As", 0.6247, 0.8768, 0.312], ["As", 0.8757, 0.6347, 0.3176], ["Ga", 0.002, 0.2553, 0.2829], ["Ga", 0.2525, 0.9987, 0.2839], ["Ga", 0.0034, 0.7598, 0.2835], ["Ga", 0.2418, 0.4931, 0.2804], ["Ga", 0.5042, 0.2503, 0.2831], ["Ga", 0.7572, 0.0043, 0.2811], ["Ga", 0.497, 0.7465, 0.2808], ["Ga", 0.7498, 0.4995, 0.2841], ["As", 0.125, 0.125, 0.247], ["As", 0.375, 0.375, 0.247], ["As", 0.125, 0.625, 0.247], ["As", 0.375, 0.875, 0.247], ["As", 0.625, 0.125, 0.247], ["As", 0.875, 0.375, 0.247], ["As", 0.625, 0.625, 0.247], ["As", 0.875, 0.875, 0.247], ["Ga", 0.0, 0.0, 0.2117], ["Ga", 0.25, 0.25, 0.2117], ["Ga", 0.0, 0.5, 0.2117], ["Ga", 0.25, 0.75, 0.2117], ["Ga", 0.5, 0.0, 0.2117], ["Ga", 0.75, 0.25, 0.2117], ["Ga", 0.5, 0.5, 0.2117], ["Ga", 0.75, 0.75, 0.2117], ["As", 0.125, 0.375, 0.1765], ["As", 0.375, 0.125, 0.1765], ["As", 0.125, 0.875, 0.1765], ["As", 0.375, 0.625, 0.1765], ["As", 0.625, 0.375, 0.1765], ["As", 0.875, 0.125, 0.1765], ["As", 0.625, 0.875, 0.1765], ["As", 0.875, 0.625, 0.1765], ["Ga", 0.0, 0.25, 0.1412], ["Ga", 0.25, 0.0, 0.1412], ["Ga", 0.0, 0.75, 0.1412], ["Ga", 0.25, 0.5, 0.1412], ["Ga", 0.5, 0.25, 0.1412], ["Ga", 0.75, 0.0, 0.1412], ["Ga", 0.5, 0.75, 0.1412], ["Ga", 0.75, 0.5, 0.1412], ["As", 0.125, 0.125, 0.1059], ["As", 0.375, 0.375, 0.1059], ["As", 0.125, 0.625, 0.1059], ["As", 0.375, 0.875, 0.1059], ["As", 0.625, 0.125, 0.1059], ["As", 0.875, 0.375, 0.1059], ["As", 0.625, 0.625, 0.1059], ["As", 0.875, 0.875, 0.1059], ["Ga", 0.9996, 0.9993, 0.0701], ["Ga", 0.2532, 0.2445, 0.0711], ["Ga", 0.0003, 0.5032, 0.0709], ["Ga", 0.2499, 0.7479, 0.0691], ["Ga", 0.5, 0.0011, 0.071], ["Ga", 0.7464, 0.2508, 0.0695], ["Ga", 0.4977, 0.5, 0.0702], ["Ga", 0.7507, 0.7509, 0.0717], ["As", 0.1303, 0.3761, 0.0384], ["As", 0.3787, 0.1226, 0.0345], ["As", 0.1169, 0.87, 0.0332], ["As", 0.3718, 0.6182, 0.0335], ["As", 0.6181, 0.3743, 0.034], ["As", 0.8716, 0.1221, 0.0343], ["As", 0.6265, 0.8756, 0.0369], ["As", 0.874, 0.6301, 0.036], ["Ga", 0.9832, 0.2771, 0.0069], ["Ga", 0.2386, 0.0076, 0.0023], ["Ga", 0.9649, 0.771, 0.9978], ["Ga", 0.2646, 0.4679, 0.9985], ["Ga", 0.4726, 0.2717, 0.9983], ["Ga", 0.7608, 0.9794, 0.0002], ["Ga", 0.5259, 0.7275, 0.0044], ["Ga", 0.7436, 0.509, 0.0023], ["O", 0.5009, 0.4517, 0.8619], ["O", 0.6626, 0.673, 0.4963], ["Nb", 0.668, 0.6407, 0.9337], ["O", 0.1773, 0.0563, 0.5163], ["O", 0.6233, 0.2454, 0.8245], ["Nb", 0.6726, 0.7928, 0.7236], ["O", 0.8232, 0.2568, 0.3914], ["O", 0.1512, 0.4812, 0.9643], ["O", 0.9665, 0.0549, 0.3972], ["O", 0.462, 0.1673, 0.495], ["Nb", 0.7163, 0.598, 0.5417], ["Nb", 0.6135, 0.1237, 0.9282], ["Nb", 0.5074, 0.1587, 0.5419], ["O", 0.7622, 0.6726, 0.7234], ["O", 0.1533, 0.1294, 0.983], ["Nb", 0.4486, 0.9413, 0.8666], ["O", 0.7516, 0.0396, 0.8975], ["O", 0.4321, 0.6521, 0.6248], ["O", 0.8614, 0.8756, 0.9775], ["Nb", 0.5903, 0.1488, 0.466], ["O", 0.8314, 0.2751, 0.5817], ["Nb", 0.8511, 0.3589, 0.945], ["O", 0.9937, 0.2664, 0.9594], ["Nb", 0.4399, 0.5508, 0.587], ["Nb", 0.6137, 0.8022, 0.474], ["Nb", 0.7184, 0.116, 0.8468], ["O", 0.7579, 0.592, 0.8915], ["O", 0.5195, 0.4193, 0.5992], ["O", 0.495, 0.7395, 0.445], ["O", 0.2966, 0.4967, 0.5678], ["O", 0.5138, 0.2108, 0.4279], ["O", 0.1022, 0.5517, 0.8942], ["O", 0.3817, 0.891, 0.6493], ["Nb", 0.1897, 0.6526, 0.8652], ["O", 0.1308, 0.6279, 0.3714], ["O", 0.7628, 0.0868, 0.4372], ["O", 0.8296, 0.9767, 0.8412], ["O", 0.3733, 0.2435, 0.5564], ["Nb", 0.061, 0.1496, 0.5111], ["O", 0.7662, 0.9189, 0.7424], ["O", 0.0811, 0.0267, 0.8538], ["O", 0.5027, 0.0268, 0.9067], ["O", 0.5794, 0.9868, 0.4546], ["Nb", 0.9886, 0.8969, 0.8461], ["O", 0.6112, 0.2156, 0.8847], ["O", 0.9169, 0.4615, 0.841], ["O", 0.7891, 0.8769, 0.3801], ["O", 0.7469, 0.0121, 0.5683], ["Nb", 0.2349, 0.3379, 0.5605], ["O", 0.7525, 0.4957, 0.9521], ["O", 0.1179, 0.2663, 0.8412], ["O", 0.8477, 0.5393, 0.5211], ["O", 0.3174, 0.0165, 0.8518], ["O", 0.6913, 0.2925, 0.4653], ["Nb", 0.7725, 0.405, 0.4931], ["Nb", 0.1298, 0.6154, 0.9396], ["O", 0.7484, 0.2439, 0.9371], ["Nb", 0.0885, 0.1342, 0.9406], ["O", 0.9293, 0.3224, 0.4405], ["Nb", 0.9116, 0.1575, 0.4285], ["O", 0.7358, 0.5204, 0.5839], ["O", 0.4475, 0.6029, 0.7983], ["O", 0.9312, 0.8711, 0.8925], ["Nb", 0.6403, 0.8957, 0.5614], ["O", 0.2064, 0.5366, 0.8284], ["O", 0.7047, 0.0209, 0.9581], ["O", 0.4351, 0.4285, 0.4523], ["O", 0.8965, 0.7232, 0.8422], ["O", 0.4032, 0.8303, 0.8976], ["O", 0.6473, 0.4441, 0.5202], ["O", 0.4552, 0.5479, 0.3921], ["O", 0.1678, 0.2959, 0.5964], ["O", 0.268, 0.6733, 0.9644], ["O", 0.9687, 0.0299, 0.9389], ["O", 0.3781, 0.3474, 0.374], ["O", 0.5792, 0.8531, 0.6039], ["O", 0.3942, 0.3518, 0.8157], ["O", 0.1285, 0.2987, 0.5251], ["O", 0.5862, 0.0192, 0.8461], ["Nb", 0.4878, 0.7131, 0.398], ["O", 0.5966, 0.801, 0.6806], ["O", 0.5258, 0.1936, 0.9604], ["Nb", 0.3724, 0.5099, 0.8291], ["O", 0.2046, 0.7381, 0.9092], ["O", 0.8588, 0.2806, 0.5141], ["O", 0.9061, 0.4979, 0.3858], ["O", 0.8631, 0.2201, 0.8565], ["O", 0.7347, 0.8319, 0.4433], ["O", 0.6683, 0.1364, 0.5146], ["O", 0.2152, 0.0797, 0.9124], ["Nb", 0.4996, 0.2944, 0.8519], ["O", 0.352, 0.6258, 0.8661], ["Nb", 0.8156, 0.4151, 0.4145], ["O", 0.6773, 0.6109, 0.8211], ["Nb", 0.694, 0.9536, 0.4098], ["O", 0.7982, 0.5031, 0.4548], ["O", 0.6273, 0.6893, 0.3747], ["O", 0.1223, 0.7859, 0.8449], ["O", 0.8664, 0.388, 0.9943], ["O", 0.6463, 0.6408, 0.9842], ["O", 0.3742, 0.3762, 0.9805], ["Nb", 0.4967, 0.7986, 0.642], ["O", 0.1558, 0.1575, 0.372], ["O", 0.4841, 0.8164, 0.8324], ["O", 0.6232, 0.2297, 0.5702], ["O", 0.7105, 0.3476, 0.6408], ["O", 0.2692, 0.9286, 0.9625], ["O", 0.9438, 0.0904, 0.5413], ["O", 0.9666, 0.9075, 0.7969], ["Nb", 0.9804, 0.3249, 0.8637], ["Nb", 0.7985, 0.1693, 0.548], ["Nb", 0.486, 0.3747, 0.4154], ["Nb", 0.6923, 0.3651, 0.5991], ["O", 0.5448, 0.9044, 0.392], ["O", 0.7366, 0.7588, 0.5561], ["O", 0.651, 0.0896, 0.3734], ["O", 0.0037, 0.6917, 0.9585], ["O", 0.0819, 0.2371, 0.8989], ["O", 0.5947, 0.8827, 0.5154], ["O", 0.5265, 0.6184, 0.9208], ["O", 0.7028, 0.8352, 0.8029], ["O", 0.9236, 0.3976, 0.905], ["O", 0.35, 0.2309, 0.8706], ["Nb", 0.809, 0.9507, 0.7884], ["O", 0.3541, 0.773, 0.3792], ["O", 0.4968, 0.0134, 0.5592], ["O", 0.5547, 0.7607, 0.7567], ["O", 0.0042, 0.1202, 0.4665], ["O", 0.6476, 0.415, 0.4049], ["O", 0.7202, 0.7999, 0.9251], ["O", 0.7583, 0.1021, 0.797], ["Nb", 0.34, 0.8041, 0.9419], ["Nb", 0.8288, 0.9274, 0.9251], ["Nb", 0.8131, 0.5929, 0.8488], ["O", 0.5319, 0.6213, 0.5564], ["Nb", 0.2044, 0.1493, 0.8691], ["Nb", 0.571, 0.727, 0.803], ["O", 0.4776, 0.8016, 0.9659]]}, "definitions": "The barrier for holes is the channel's valence edge less the insulator's, and that for electrons is the insulator's conduction edge less the channel's. By our own rule, the glass's valence edge passes over one filled level for every 20 anions, which in oxides usually puts it 0.2 to 0.7 eV under the highest, and with nitrogen can put it further. Its conduction edge passes over up to as many empty levels that are spread over fewer than ten atoms.", "run_times": ["r²SCAN and HSE06 on the channel's crystal in our DFT code (8 atoms): 46 s on 16 vCPUs (Intel Xeon).", "melt, quench and vibrations of the glass with PET-MAD, 6 runs (98 atoms): 1,696 to 1,790 s each on 4 vCPUs (Intel Xeon).", "r²SCAN relaxation of the glass in our DFT code, 6 runs (98 atoms): 217 to 749 s each on 16 vCPUs (AMD EPYC, Intel Xeon).", "levels of the glass in our DFT code, once with HSE06 and twice with dielectric-dependent PBE0, 6 runs (98 atoms): 242 to 459 s each on 16 vCPUs (AMD EPYC).", "melt and quench of the insulator on the channel with PET-MAD, 10 runs (226 atoms): 1,109 to 1,940 s each on 16 vCPUs (AMD EPYC).", "r²SCAN relaxation of the stack in our DFT code, 10 runs (226 atoms): 314 to 863 s each on 16 vCPUs (AMD EPYC, Intel Xeon)."]}